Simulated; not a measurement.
{"formula": "La2Ni4CuB4", "space_group": "C2/m", "property": "relaxed structure and formation energy", "method": {"name": "r²SCAN", "program": "dft", "known_error": "On alloys and other crystals with few anions or none in our tests, it missed measured formation enthalpies by 0.05 eV per atom and volumes by 1.5% on average. Its competing phases and elements may have used any of our builds. Put on one zero, their energies agreed within 0.13 meV per atom in nine of ten, but about one magnetic run in fifty ended in another state."}, "notes": ["A learned potential took the relaxation's first steps, and DFT finished it. No distortion of lower symmetry was looked for, except any that an order of spins or orbitals brings, so the crystal may be unstable against one.", "The hull is built from a list of measured and predicted phases of these elements, in the same method. Most of those were relaxed by a learned potential and then loosely by DFT, which in a few left the potential's cell as it was.", "In our tests the cohesive energies of 22 transition metals missed by 0.4 eV per atom on average, and a compound carries its elements' errors in proportion.", "The states at the Fermi level are averaged over about 0.1 eV.", "A label such as B1 counts that element's sites, in the structure's order.", "Our list of phases has no other structure of this formula, so none was compared."], "structure": {"cell": {"a": 9.71, "b": 5.224, "c": 6.726, "beta": 124.07}, "sites": [["La", "4i", 0.264, 0, 0.8402], ["Ni", "8j", 0.0803, 0.2554, 0.3766], ["Cu", "2a", 0, 0, 0], ["B", "4i", 0.2243, 0, 0.3458], ["B", "4i", 0.4043, 0, 0.3617]], "relaxed_in": "r²SCAN", "before_relaxation": {"source": "a calculated one, made by putting other elements into a structure from the Materials Project or the Crystallography Open Database and relaxing it with the learned potential PET-OMat", "space_group": "C2/m", "cell": {"a": 9.802, "b": 5.184, "c": 6.751, "beta": 123.82}, "sites": [["La", "4i", 0.2638, 0, 0.8449], ["Ni", "8j", 0.0812, 0.2543, 0.3761], ["Cu", "2a", 0, 0, 0], ["B", "4i", 0.2246, 0, 0.3396], ["B", "4i", 0.4052, 0, 0.363]]}}, "values": {"formation_energy_eV_per_atom": -0.457, "energy_above_hull_meV_per_atom": 6, "cohesive_energy_eV_per_atom": 5.47, "band_gap_eV": 0.0, "states_at_fermi_level_per_eV_per_atom": 0.46, "unenhanced_sommerfeld_coefficient_mJ_per_K2_per_mol_of_atoms": 1.09, "density_g_per_cm3": 7.28, "volume_Å3_per_atom": 12.85, "magnetic_order": "none", "dimensions_of_bonding": 3, "is_polar": false, "nearest_neighbours_Å": {"B–B": 1.69, "Ni–B": 2.03, "Cu–B": 2.12, "La–Ni": 2.91}, "neighbours": {"La": "8 Ni at 2.91 to 3.42 Å, 6 B (2 at 2.93, 3 at 2.97 and 1 at 3.13 Å), 3 Cu (2 at 3.24 and 1 at 3.29 Å) and 3 La (2 at 3.49 and 1 at 3.82 Å) [1 more B at 3.63 Å]", "Ni": "4 B at 2.03 to 2.18 Å, 4 Ni at 2.56 to 2.84 Å, 1 Cu at 2.57 Å and 4 La at 2.91 to 3.42 Å", "Cu": "2 B at 2.12 Å (180° apart), 4 Ni at 2.57 Å and 6 La (4 at 3.24 and 2 at 3.29 Å)", "B1": "1 B at 1.69 Å, 4 Ni (2 at 2.03 and 2 at 2.18 Å), 1 Cu at 2.12 Å and 2 La at 2.93 Å", "B2": "2 B at 1.69 and 1.74 Å (121° apart), 4 Ni (2 at 2.09 and 2 at 2.11 Å) and 3 La at 2.97 Å"}, "lowest_mixture_of_other_formulas": [{"formula": "LaNi3B", "space_group": "Imma", "share_of_atoms": 0.564, "formation_energy_eV_per_atom": -0.433, "structure_is_from": "the Materials Project"}, {"formula": "La2NiB10", "space_group": "Pbam", "share_of_atoms": 0.326, "formation_energy_eV_per_atom": -0.623, "structure_is_by_analogy": true}, {"formula": "LaCu5", "space_group": "P6/mmm", "share_of_atoms": 0.107, "formation_energy_eV_per_atom": -0.137, "structure_is_from": "the Materials Project"}, {"formula": "LaCu2", "space_group": "P6/mmm", "share_of_atoms": 0.003, "formation_energy_eV_per_atom": -0.195, "structure_is_from": "the Materials Project"}], "energy_above_that_mixture_meV_per_atom": 6}, "notes_on_the_results": {"notes": ["The formation energy is relative to double hcp La, ferromagnetic fcc Ni, fcc Cu and α-rhombohedral B.", "No lower state came from starting with parallel or opposed spins."]}, "run_times": {"relaxation_and_ground_state": ["The learned potential PET-OMat, first guess at the structure, which DFT may not use (11 atoms): 7 s on 4 vCPUs (Intel Xeon).", "r²SCAN single point, 2 runs (11 atoms): 16 s (240 k-points, light settings) and 18 s (72 k-points, spin-polarised) on 4 vCPUs (AMD EPYC).", "r²SCAN single point, 9 runs: from 11 s (11 atoms, 240 k-points, spin-polarised, light settings) to 22 s (22 atoms, 120 k-points, spin-polarised, light settings) on 16 vCPUs (AMD EPYC), summing to 2.2 min.", "r²SCAN relaxation (11 atoms, 288 k-points, 5 steps): 11 s on 16 vCPUs (AMD EPYC).", "r²SCAN single point with band energies (11 atoms, 300 k-points, bands at 434 k-points): 14 s on 16 vCPUs (AMD EPYC).", "Together these used 44 vCPU-minutes."]}}